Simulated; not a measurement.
{"formula": "SrMgSbF", "space_group": "P4/nmm", "property": "point defect", "of": {"defect": "Al on Mg's site"}, "method": {"name": "r²SCAN supercell at one k-point, searched from several starting structures in PBEsol, relaxed in VASP, given its energies by single points in our DFT code, corrected for its size, and set against HSE06's band edges", "program": "VASP 6.6.1 for the supercells' structures, with our DFT code for their energies, our DFT code for the band edges and the permittivity, and pydefect 0.10.1 for the correction", "known_error": "Twenty donors' levels were 0.15 eV from measured ones on average, but the seven deeper than 0.1 eV were 0.4 off and the worst 1.4; formation energies were 0.5 eV off for Schottky and Frenkel pairs, nearly all in halides, and a like calculation of neutral oxygen vacancies was 0.8 eV off. All those tests but the oxygen vacancies' had VASP's energies for the supercells, and not our DFT code's. The cells weren't relaxed again in our DFT code, which would usually change the energies only slightly."}, "notes": ["Charges from +1 to −1 were calculated, in a supercell of 48 atoms whose images lie 10.0 Å apart. There, at one mean-value k-point, away from Γ, VASP relaxed eleven defect structures with PBEsol, and then, with r²SCAN, the best at each charge that the defect held. A relaxation stops, often at its first step in the second functional, once it is predicted to gain under 4 meV more in the first or 8 meV in the second, and that gain is counted. One that runs out of steps may have up to 50 meV left. The size correction (after Kumagai and Oba) uses a static permittivity of 14.8 to 15.7 by axis.", "Only the nearest neighbours are listed, so longer bonds may be left out.", "The remaining notes are on the crystal's structure and ground state.", "The gap in r²SCAN is typically 20 to 30% too narrow, by our tests.", "With spin–orbit coupling a gap in r²SCAN is usually too narrow, so it needn't be nearer the real one than the gap without."], "caution": "Some of these results are doubtful; see the notes after them.", "structure": {"origin_choice": 2, "cell": {"a": 4.467, "c": 9.442}, "sites": [["Sr", "2c", 0.25, 0.25, 0.3725], ["Mg", "2a", 0.75, 0.25, 0], ["Sb", "2c", 0.25, 0.25, 0.8121], ["F", "2b", 0.75, 0.25, 0.5]], "relaxed_in": "r²SCAN", "starting_structure": "a calculated one from the Alexandria database"}, "values": {"host_band_gap_eV": 1.69, "stable_charges": [1, 0], "transition_levels": [{"charges": "+1/0", "above_valence_band_eV": 1.67, "below_conduction_band_eV": 0.02, "kind": "shallow donor"}], "formation_energy_with_fermi_level_at_valence_band_top_eV": {"+1": -0.89, "0": 0.78}, "formation_energy_with_fermi_level_in_mid_gap_eV": -0.05, "growth_for_these_energies": {"favours_the_defect": "most", "chemical_potentials_from_elements_at_0_K_eV": {"Al": 0.0, "Mg": -0.82}, "in_equilibrium_with": ["the phases into which the crystal would decompose, in its place", "elemental Al", "solid SrMg₂Sb₂ from the Materials Project", "solid AlSb from the Materials Project", "solid Sr₃AlSb₃ from the Materials Project"]}}, "ground_state": {"method": "r²SCAN", "program": "our DFT code", "energy_above_hull_meV_per_atom": 24, "magnetic_order": "none"}, "notes_on_the_results": {"notes": ["Aligned by the mean electrostatic potential, HSE06's valence-band top lies 0.20 eV below r²SCAN's, and its conduction-band bottom 0.03 eV below r²SCAN's, whose gap is 1.52 eV with the supercell's settings. These values leave out spin–orbit coupling, which narrows the ground state's gap by 0.17 eV. Unless it is said below, a deep level stays put while those edges move, so its depth changes by that edge's shift.", "The formation energies and levels are from single points in our DFT code with r²SCAN, at the same k-point, on the structures that VASP relaxed: the perfect cell's and the defect's at charges of +1, 0 and −1. The elements' energies are our DFT code's too, as the chemical potentials are. The structures, the spins, the orbitals that decide which states count and the band masses are VASP's. So are r²SCAN's own gap and band edges above.", "The level (+1/0) is shallow: no deeper state of its electron was found by a search that began in PBEsol, and a hydrogen-like model with a calculated band mass of 0.31 free-electron masses binds it by roughly 0.019 eV.", "At a charge of +1, it has 4 Sb at 2.76 Å and 4 Mg at 3.18 Å, where Mg had 4 Sb at 2.85 Å and 4 Mg at 3.16 Å.", "These energies put the crystal 24 meV per atom above its competing phases of other formulas, which is within the functional's error, so it is taken as level with them, which narrows the chemical potentials' range or fixes them.", "With the Fermi level at the valence-band top, the formation energy is 3.03 eV at a charge of −1. By these runs that charge is never stable, and in a larger cell the defect may not keep it.", "F₂ is taken as no richer than at 1000 K and 1 bar, and all else is at 0 K. With the Fermi level less than 0.89 eV above the valence-band top its energy is below zero, so it would form until it had pushed the Fermi level back."]}, "run_times": {"this_property": ["Our DFT code, HSE06 single point with band energies (8 atoms, 75 k-points, bands at 3 k-points): 37 s on 16 vCPUs (AMD EPYC).", "Our DFT code, r²SCAN single point with band energies (8 atoms, 147 k-points, bands at 4 k-points): 7 s on 4 vCPUs (AMD EPYC).", "Our DFT code, r²SCAN DFPT Γ-point phonons, permittivity and Born charges with their ground state (8 atoms, 72 k-points, 200-point k-mesh for the density and further k-points of its own for the field's response): 53 s on 16 vCPUs (AMD EPYC).", "pydefect, finite-size charge corrections, 10 runs: 2 to 4 s each on 4 vCPUs (AMD EPYC), summing to 29 s.", "Our DFT code, r²SCAN single point, 4 runs (48 atoms, 1 k-point): from 30 s to 66 s (spin-polarised) on 4 vCPUs (Intel Xeon), summing to 2.8 min.", "Its runs, timed or not, include those on the perfect crystal, and any on an element, but not those behind its hull of competing phases."]}}